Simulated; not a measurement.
{"formula": "Tl2Cu3NpF12", "space_group": "R-3m", "property": "orbital make-up of the electronic states", "method": {"name": "r²SCAN+U+rVV10 (U = 3 eV on Cu), with Löwdin's projections of the states", "program": "our DFT code", "known_error": "In our tests on eleven compounds of Cr to Ni, VASP's U, which acts on other orbitals than our DFT code's, gave the d states 1 to 9 points more of the valence edge, in one made the lowest empty state another band's, and moved the d states' centre up by up to 0.4 eV and the anion's p down by up to 0.6 in the five where those were compared, while another choice of orbitals often changes a share by 10 to 60% of itself."}, "notes": ["Our DFT code projects the states on free atoms' orbitals, made orthogonal by Löwdin's method, and our own script averages over energy, so counts and shares are approximate.", "A shell's centre is the mean energy of the middle 80% of its filled states, over all its element's atoms, and its marks are the means around their 10% and 90% points. Its count includes its share of the bonds, so a formally empty shell has one too.", "What a shell has below the lowest energy that is counted, as in the 2s bands of N, O and F, is left out, so its count can be short.", "Energies are from the valence-band top, and states are counted down to −12 eV, or −17 for Tl 6s. A shell may have gaps between its marks, so its centre is a mean and needn't be a level. Weight in a distant band can pull a mark far out, and the centre too.", "The U lowers the filled states of the shell that it acts on and raises the empty ones, so these figures depend on its size.", "In reality the 5f states of Np are much changed by spin–orbit coupling and by correlation, which are left out, so their figures are only a rough guide.", "The shares of the highest filled and the lowest empty state are means over any states that are degenerate with them. Those within 0.3 eV can differ, since a flatter band nearby can outweigh that state.", "The rest of the states lies in shells that aren't named, such as most elements' outer s, or in no orbital, as between the atoms. Most metals' empty p shells aren't projected on, so their neighbours' counts and shares take in part of that weight.", "The d shell of Np is wide enough to take in part of the neighbours' states, so its weight in the filled states can be too high.", "These states are calculated without spin–orbit coupling, which would split Tl 6p.", "The remaining notes are on the crystal's structure and ground state.", "A partly filled 5f shell has several states in r²SCAN, and a calculation can end in one that is up to 0.1 eV per atom above the lowest, with another gap and another ranking of the magnetic orders.", "The ground state's moments on neptunium are the spins alone, without the orbital moments that spin–orbit coupling brings. The real moments on neptunium, and their order, may be quite different, or they may vanish.", "r²SCAN puts the filled 5f levels of neptunium too high and the empty ones too low, so the real gap may be much wider than r²SCAN's, as it was by 1.5 to 2 eV in our tests of three dioxides.", "With spin–orbit coupling a gap in r²SCAN+U+rVV10 is usually too narrow, so it needn't be nearer the real one than the gap without.", "r²SCAN+U+rVV10 can choose the wrong magnetic order, or give one to a crystal that really has none.", "Where Cu is beyond divalent, the gap and the moments can be false: r²SCAN with a U gave both to LaCuO₃, whose films are paramagnetic metals (Wang et al., arXiv:2504.07369, 2025)."], "caution": "The crystal's structure or ground state is in some doubt; see the notes after the results.", "values": {"filled_shells": {"Tl 6s": {"electrons_per_atom": 1.9, "centre_eV": -4.35, "lower_mark_eV": -6.4, "upper_mark_eV": -3.0}, "Tl 6p": {"electrons_per_atom": 0.3, "centre_eV": -4.75, "lower_mark_eV": -6.5, "upper_mark_eV": -3.0}, "Cu 3d": {"electrons_per_atom": 9.1, "centre_eV": -4.28, "lower_mark_eV": -6.9, "upper_mark_eV": -2.3}, "Np 6d": {"electrons_per_atom": 1.2, "centre_eV": -5.3, "lower_mark_eV": -6.1, "upper_mark_eV": -4.3}, "Np 5f": {"electrons_per_atom": 3.7, "centre_eV": -0.83, "lower_mark_eV": -4.5, "upper_mark_eV": 0.0}, "F 2p": {"electrons_per_atom": 5.6, "centre_eV": -4.63, "lower_mark_eV": -6.6, "upper_mark_eV": -3.0}}, "shares_within_0.3_eV_of_the_valence_band_top_percent": {"Np 5f": 90, "F 2p": 8, "the rest": 1}, "shares_within_0.3_eV_of_the_conduction_band_bottom_percent": {"Cu 3d": 81, "F 2p": 13, "Tl 6p": 1, "the rest": 4}, "shares_of_the_highest_filled_state_percent": {"Np 5f": 90, "F 2p": 9, "the rest": 1}, "shares_of_the_lowest_empty_state_percent": {"Cu 3d": 84, "F 2p": 11, "the rest": 5}, "other_spins_edge_below_the_valence_band_top_eV": 1.66, "other_spins_edge_above_the_conduction_band_bottom_eV": 0.39, "top_and_bottom_have_opposite_spins": false}, "structure": {"cell": {"a": 7.134, "c": 20.441}, "sites": [["Tl", "6c", 0, 0, 0.4123], ["Cu", "9d", 0.5, 0, 0.5], ["Np", "3a", 0, 0, 0], ["F", "18h", 0.1332, 0.8668, 0.1772], ["F", "18h", 0.147, 0.853, 0.9424]], "relaxed_in": "r²SCAN+U+rVV10 (U = 3 eV on Cu)", "starting_structure": "a calculated one from the Alexandria database"}, "ground_state": {"method": "r²SCAN+U+rVV10", "program": "our DFT code", "energy_above_hull_meV_per_atom": 84, "magnetic_order": "ferrimagnetic", "kind_of_order_is_decided_in_this_method": false}, "notes_on_the_results": {"notes": ["The remaining notes are on the crystal's structure and ground state.", "The crystal's strongest bonds, judged by their lengths, formed layers before its relaxation, and now form a three-dimensional network.", "The magnetic order is undecided, since the lowest states are too close to rank with confidence.", "In its magnetic order, a distortion shifts atoms by up to 0.02 Å, which is averaged out in the structure that is given.", "The electrons with a U may settle in several states, and this is the lowest that a search found in this cell."]}, "run_times": {"this_property": ["Our DFT code, r²SCAN+U+rVV10 single point with density of states (18 atoms, 5×5×5 k-mesh, 11×11×11 k-mesh for the density of states, spin-polarised): 7.8 min on 16 vCPUs (Intel Xeon)."]}}